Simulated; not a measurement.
{"formula": "Sr2CaWO6", "space_group": "P2_1/c", "property": "relaxed structure and ground state", "method": {"name": "revPBE+D3", "program": "dft", "in_general": "The crystal is relaxed with density functional theory in a plane-wave PAW code, using revPBE+D3, with spin. That is revPBE, a GGA functional, with the D3(BJ) correction for dispersion forces. DFT starts from a learned potential's guess (PET-MAD or PET-OMat) where that lies near the starting structure, and from the starting structure too where the guess goes far. A few collinear magnetic orders are tried wherever a moment survives, and the relaxation keeps the starting symmetry unless such an order lowers it. All this is at 0 K, for perfectly ordered crystals, without zero-point energy, spin–orbit coupling or a Hubbard U."}, "structure": {"cell": {"a": 5.764, "b": 5.89, "c": 10.039, "beta": 125.19}, "sites": [["Sr", "4e", 0.2389, 0.0438, 0.7485], ["Ca", "2a", 0, 0, 0], ["W", "2d", 0.5, 0, 0.5], ["O", "4e", 0.1881, 0.1866, 0.4588], ["O", "4e", 0.2688, 0.7304, 0.4508], ["O", "4e", 0.3582, 0.0282, 0.2727]], "relaxed_in": "revPBE+D3", "starting_structure": "a measured one from the Crystallography Open Database", "before_relaxation": {"space_group": "P2_1/c", "cell": {"a": 5.8, "b": 5.813, "c": 10.047, "beta": 125.23}, "sites": [["Sr", "4e", 0.2488, 0.0358, 0.7498], ["Ca", "2a", 0, 0, 0], ["W", "2d", 0.5, 0, 0.5], ["O", "4e", 0.181, 0.169, 0.458], ["O", "4e", 0.299, 0.717, 0.46], ["O", "4e", 0.355, 0.018, 0.276]]}}, "values": {"volume_Å3_per_atom": 13.93, "density_g_per_cm3": 5.9, "formation_energy_eV_per_atom": -2.82, "band_gap_eV": 3.21, "least_direct_gap_eV": 3.27, "magnetic_order": "none"}, "measured": ["Measured at 293 K: a = 5.800 Å, b = 5.813 Å, c = 10.047 Å and β = 125.23° (Madariaga et al., Acta Crystallographica B, 2010; COD 2104688). The relaxed volume is 0.7% larger. In the measured cell, the relaxed fractional coordinates put every atom within 0.17 Å of its measured place."], "notes_on_the_results": {"notes": ["Relaxed Sr₂CaWO₆: space group P2_1/c, 20 atoms in the primitive cell, 13.93 Å³ per atom, 5.90 g/cm³", "Neighbours: Sr has 8 O at 2.49 to 2.92 Å [2 more O at 3.35 to 3.42 Å]. Ca has 6 O (4 at 2.30 and 2 at 2.32 Å) [CaO₆ octahedron]. W has 6 O (4 at 1.94 and 2 at 1.95 Å) [WO₆ octahedron]. O1 has 1 W at 1.94 Å, 1 Ca at 2.30 Å and 3 Sr (1 at 2.52, 1 at 2.79 and 1 at 2.88 Å). O2 has 1 W at 1.95 Å, 1 Ca at 2.32 Å and 3 Sr (1 at 2.52, 1 at 2.75 and 1 at 2.92 Å). O3 has 1 W at 1.94 Å, 1 Ca at 2.30 Å and 2 Sr at 2.49 and 2.59 Å. The shortest Sr–Ca distance is 3.37 Å and Sr–W 3.39 Å.", "DFT ends in this structure both from the starting structure and from a learned potential's guess.", "Formation energy: −2.820 eV per atom, from fcc Sr (space group Fm-3m), fcc Ca (space group Fm-3m), bcc W (space group Im-3m) and O₂ molecules.", "Magnetism: no moments survive from a start with parallel spins.", "Band gap (revPBE+D3): 3.21 eV, indirect, from a point near k = (0.03, 0.37, 0.17) to Γ. The least direct gap is 3.27 eV, at Γ. Here k is in the reciprocal axes of the conventional cell."]}, "run_times": {"this_calculation": ["revPBE+D3 single point, 3 runs (20 atoms): from 13 s (36 k-points, spin-polarised) to 16 s (150 k-points) on 4 vCPUs (AMD EPYC), summing to 42 s.", "revPBE+D3 relaxation, 2 runs (20 atoms, 5 steps): 11 s (24 k-points) and 12 s (36 k-points) on 4 vCPUs (AMD EPYC).", "revPBE+D3 single point with band energies (20 atoms, 36 k-points, bands at 97 k-points): 7 s on 16 vCPUs (AMD EPYC).", "revPBE+D3 single point with band energies (20 atoms, 36 k-points, bands at 57 k-points): 17 s on 4 vCPUs (AMD EPYC).", "s-dftd3, D3 dispersion energies at several volumes (20 atoms): 1 s on 4 vCPUs (AMD EPYC).", "Together these used 7.4 vCPU-minutes."]}}